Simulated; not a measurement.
{"formula": "CaPaCl6", "space_group": "C2/m", "property": "relaxed structure and formation energy", "method": {"name": "r²SCAN+rVV10", "program": "dft", "known_error": "On compounds of Pa to Cm in our tests, with or without rVV10, it missed over 50 measured formation enthalpies by 0.07 to 0.08 eV per atom and 147 volumes by 2.2% on average. Its competing phases and elements may have used any of our builds. Put on one zero, their energies agreed within 0.13 meV per atom in nine of ten, but about one magnetic run in fifty ended in another state."}, "notes": ["A learned potential took the relaxation's first steps, and DFT finished it. No distortion of lower symmetry was looked for, except any that an order of spins or orbitals brings, so the crystal may be unstable against one.", "The values with spin–orbit coupling rest on a further run, with no atom moved and the spins started along c. All the others leave it out. With Pa to Cm we haven't tested the coupling's effect on the formation energy against measurement, and it can differ much between functionals and between programs.", "The hull is built from a list of measured and predicted phases of these elements, in the same method. Most of those were relaxed by a learned potential and then loosely by DFT, which in a few left the potential's cell as it was.", "In our tests the cohesive energies of Th to Cm missed by up to 1 eV per atom.", "A label such as Cl1 counts that element's sites, in the structure's order.", "The formation energy is relative to fcc Ca, tetragonal Pa and Cl₂ molecules.", "Few compounds of Pa have been made, so a missing competing phase is likelier than usual.", "A partly filled 5f shell has several states in r²SCAN, and a calculation can end in one that is up to 0.1 eV per atom above the lowest, with another gap and another ranking of the magnetic orders.", "The moments on protactinium are the spins alone, without the orbital moment, which opposes the spin and is usually as large or larger. The real moments on protactinium, and their order, may be quite different, or they may vanish.", "Protactinium has no stable isotope, so this crystal is radioactive.", "With spin–orbit coupling a gap in r²SCAN+rVV10 is usually too narrow, so it needn't be nearer the real one than the gap without.", "r²SCAN+rVV10 can choose the wrong magnetic order, or give one to a crystal that really has none."], "caution": "Some of these results are doubtful; see the notes after them.", "structure": {"cell": {"a": 6.723, "b": 10.93, "c": 6.712, "beta": 105.83}, "sites": [["Ca", "2a", 0, 0, 0], ["Pa", "2d", 0, 0.5, 0.5], ["Cl", "4i", 0.2475, 0, 0.7399], ["Cl", "8j", 0.2395, 0.3368, 0.7474]], "relaxed_in": "r²SCAN+rVV10", "before_relaxation": {"source": "a calculated one from the Open Quantum Materials Database", "space_group": "C2/m", "cell": {"a": 6.774, "b": 11.639, "c": 6.766, "beta": 105.94}, "sites": [["Ca", "2a", 0, 0, 0], ["Pa", "2d", 0, 0.5, 0.5], ["Cl", "4i", 0.2517, 0, 0.7431], ["Cl", "8j", 0.2415, 0.3473, 0.7452]]}}, "values": {"formation_energy_eV_per_atom": -2.45, "energy_above_hull_meV_per_atom": 39, "cohesive_energy_eV_per_atom": 4.57, "band_gap_eV": 1.18, "gap_is_direct": false, "least_direct_gap_eV": 1.2, "density_g_per_cm3": 3.39, "volume_Å3_per_atom": 29.66, "magnetic_order": "ferromagnetic", "kind_of_order_is_decided_in_this_method": false, "net_moment_μB_per_formula_unit": 1.0, "formation_energy_with_spin_orbit_eV_per_atom": -2.448, "band_gap_with_spin_orbit_eV": 1.01, "dimensions_of_bonding": 2, "is_polar": false, "nearest_neighbours_Å": {"Pa–Cl": 2.64, "Ca–Cl": 2.72}, "neighbours": {"Ca": "6 Cl (2 at 2.72 and 4 at 2.74 Å) [CaCl₆ octahedron, angles 81 to 99°]", "Pa": "6 Cl (2 at 2.64 and 4 at 2.66 Å) [PaCl₆ octahedron, angles 84 to 96°]", "Cl1": "1 Pa at 2.64 Å and 1 Ca at 2.72 Å", "Cl2": "1 Pa at 2.66 Å and 1 Ca at 2.74 Å"}, "lowest_mixture_of_other_formulas": [{"formula": "PaCl4", "space_group": "I4_1/a", "share_of_atoms": 0.625, "formation_energy_eV_per_atom": -2.297, "structure_is_by_analogy": true}, {"formula": "CaCl2", "space_group": "Pbca", "share_of_atoms": 0.375, "formation_energy_eV_per_atom": -2.808, "structure_is_by_analogy": true}], "energy_above_that_mixture_meV_per_atom": 39}, "notes_on_the_results": {"notes": ["The lowest orders that were compared lie within 1 meV per magnetic atom of each other, so in this method the crystal would order only below about 10 K, if at all, unless other pairs of spins couple more strongly.", "Through its 6 Cl, Ca shares edges with 2 Pa, and corners with 2 Pa. Through its 6 Cl, Pa shares edges with 2 Ca, and corners with 2 Ca.", "The strongest bonds, judged by their lengths, form layers, and the shortest contact between those is Cl–Cl at 3.68 Å.", "Another structure of this formula, one from Alexandria in space group R-3, lies 16 meV per atom below the crystal. That structure has a formation energy of −2.466 eV per atom and 28.8 Å³ per atom, and is listed with 8 atoms in its primitive cell. On its own mesh of k-points, that structure's gap is 1.2 eV in r²SCAN+rVV10 (a full calculation may find another magnetic order, and a gap that differs by about 1 eV).", "The PaCl₄ in the mixture lies 2 meV per atom below a measured form, which is in space group I4_1/amd (COD 4031206).", "The CaCl₂ in the mixture lies 10 meV per atom below a measured form, which is in space group Pnnm (COD 1011280).", "The magnetic order is undecided, since the lowest states are too close to rank with confidence.", "The gap depends on the order: in r²SCAN+rVV10 and on the same k-points, another state, with opposed spins and no net moment, has a gap that is 0.07 eV wider.", "The band gap is indirect, from Γ to the zone-boundary point k = (0, 1, 0.5). Both edges of the gap belong to the majority spin. The least direct gap within one spin lies at the zone-boundary point k = (0, 1, 0.5). r²SCAN puts the filled 5f levels of protactinium too high and the empty ones too low, so the real gap may be much wider than r²SCAN's, as it was by 1.5 to 2 eV in our tests of three dioxides. Here k is in the reciprocal axes of the conventional cell."]}, "run_times": {"relaxation_and_ground_state": ["The learned potential PET-MAD, first guess at the structure, which DFT may not use (8 atoms): 10 s on 4 vCPUs (AMD EPYC).", "r²SCAN+rVV10 single point, 10 runs: from 4 s (8 atoms, 3×3×3 k-mesh, light settings) to 22 s (16 atoms, 12 k-points, spin-polarised, light settings) on 4 vCPUs, summing to 97 s.", "r²SCAN+rVV10 single point, 2 runs (16 atoms, 18 k-points, spin-polarised, light settings): 6 to 7 s each on 16 vCPUs (AMD EPYC).", "r²SCAN+rVV10 relaxation, 4 runs (spin-polarised): from 12 s (8 atoms, 180 k-points, 2 steps) to 19 s (16 atoms, 96 k-points, 2 steps) on 16 vCPUs (AMD EPYC), summing to 59 s.", "r²SCAN+rVV10 single point with band energies, 2 runs (8 atoms, 192 k-points, spin-polarised): 11 s (bands at 35 k-points) and 17 s (bands at 88 k-points) on 16 vCPUs (AMD EPYC).", "r²SCAN+rVV10 single point with band energies (8 atoms, 3×3×3 k-mesh, bands at 14 k-points, spin-polarised): 9 s on 4 vCPUs (AMD EPYC).", "r²SCAN+rVV10+SOC single point with band energies, 2 runs (8 atoms, 3×3×3 k-mesh): 10 s (with a search for the band edges over many further k-points) and 13 s (bands at 14 k-points) on 16 vCPUs (AMD EPYC).", "Together these used 41 vCPU-minutes."]}}